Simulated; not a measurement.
{"formula": "La2N", "space_group": "R-3m", "property": "Bader charges", "method": {"name": "r²SCAN+rVV10, with Bader's analysis of the density", "program": "our DFT code", "known_error": "In our tests on over 100 crystals, our DFT code's and VASP's mean charges of an element differed by 0.01 e in the median, and by about 0.3 e at most, in perchlorates, where our DFT code's match a calculation with all the electrons."}, "notes": ["A Bader charge is not an oxidation state: in a salt it's usually smaller, and in an alloy it also counts how the atoms share the space.", "Our own script averages the atoms' charges, and gives any maximum of the density on a bond between two like atoms of a non-metal or metalloid to those atoms.", "Electrons between the atoms, as in an electride, count as an atom's unless the density has a maximum there.", "The remaining notes are on the crystal's structure and ground state.", "r²SCAN+rVV10 can give a metal moments that are too large, or that the real one lacks, and can choose the wrong order."], "caution": "The crystal's structure or ground state is in some doubt; see the notes after the results.", "structure": {"cell": {"a": 3.718, "c": 19.615}, "sites": [["La", "6c", 0, 0, 0.2614], ["N", "3a", 0, 0, 0]], "relaxed_in": "r²SCAN+rVV10", "starting_structure": "a calculated one from the Alexandria database"}, "values": {"mean_charges_e": {"La": 0.92, "N": -1.83}, "mean_basin_volumes_Å3": {"La": 31.4, "N": 15.4}}, "ground_state": {"method": "r²SCAN+rVV10", "program": "our DFT code", "energy_above_hull_meV_per_atom": null, "magnetic_order": "ferromagnetic"}, "notes_on_the_results": {"notes": ["The remaining notes are on the crystal's structure and ground state.", "A distortion to a lower symmetry shifts atoms by up to 0.03 Å, which is averaged out in the structure that is given."]}, "run_times": {"this_property": ["Our DFT code, r²SCAN+rVV10 single point with Bader charges (3 atoms, 2,916 k-points, spin-polarised): 70 s on 16 vCPUs (Intel Xeon)."]}}